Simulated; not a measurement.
{"formula": "AgF", "space_group": "Fm-3m", "property": "the band gap in LAK, TASK, mTASK or HLE17, semilocal stand-ins for a hybrid", "method": {"name": "a meta-GGA made for gaps, starting from the crystal as relaxed in r²SCAN", "program": "VASP 6.6.1", "settings": {"functional": "TASK"}, "run_in": "TASK", "in_general": "Each meta-GGA is self-consistent on the ground state's structure and magnetic order, without spin–orbit coupling. In our tests against measured gaps, mean errors for s–p semiconductors and wide-gap insulators were: TASK +0.1 and −0.5 eV, mTASK +0.4 and +0.5, LAK −0.2 and −2.4, HLE17 −0.3 and −1.7, and r²SCAN −0.6 and −2.5. All were low for oxides with empty d shells, and TASK averaged −0.7 in oxides and fluorides. VASP gives the levels, and our own scripts find the band edges. Any check in GPAW calls Libxc through a wrapper of our own for LAK and HLE17, and makes some of its PAW files afresh."}, "values": {"band_gap_in_TASK_in_eV": 1.02, "excess_of_the_least_direct_gap_over_the_band_gap_in_TASK_in_eV": 1.46}, "structure": {"cell": {"a": 4.921}, "sites": [["Ag", "4a", 0, 0, 0], ["F", "4b", 0.5, 0.5, 0.5]], "relaxed_in": "r²SCAN", "starting_structure": "a measured one from the Crystallography Open Database"}, "notes_on_the_results": {"notes": ["Band gap in TASK, by VASP, on the structure that r²SCAN gave: 1.02 eV, indirect, from L to Γ. The least direct gap is 2.48 eV, at Γ.", "Band gap in r²SCAN itself, by our DFT code in the ground state: none, or under 0.05 eV, as the valence and conduction bands touch or nearly do. The valence bands' top is at L, and the conduction bands' bottom at Γ."]}, "run_times": {"this_calculation": ["VASP, TASK ground state and band-edge search (2 atoms, 9×9×9 k-mesh): 58 s on 16 vCPUs (AMD EPYC)."]}}